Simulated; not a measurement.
{"formula": "ScMg4Pt5", "space_group": "P4/mmm", "property": "electric field gradients and quadrupole couplings", "method": {"name": "r²SCAN", "program": "dft", "known_error": "These runs use's own PAW data, which differ from the ground state's."}, "notes": ["The gradients are for atoms at rest. Vzz is the tensor's principal value of largest size. A coupling is the size of eQVzz/h, for the isotope's tabulated quadrupole moment Q (Stone, IAEA, INDC(NDS)-0833, 2021). A site's number counts its element's sites in the structure's order.", "Spin–orbit coupling is left out, which can move the gradients at and beside Pt. In our tests it moved some heavy elements' by next to nothing, and Bi's in Bi₂Se₃ by over half."], "caution": "Some of these results are doubtful; see the notes after them.", "structure": {"cell": {"a": 3.269, "c": 14.944}, "sites": [["Sc", "1a", 0, 0, 0], ["Mg", "2g", 0, 0, 0.2064], ["Mg", "2g", 0, 0, 0.4018], ["Pt", "1d", 0.5, 0.5, 0.5], ["Pt", "2h", 0.5, 0.5, 0.1031], ["Pt", "2h", 0.5, 0.5, 0.3021]], "relaxed_in": "r²SCAN", "starting_structure": "a calculated one from the Alexandria database"}, "values": {"sites": {"Sc": {"Vzz_1e21_V_per_m2": 1.51, "asymmetry": 0.0, "isotope": "45Sc", "quadrupole_coupling_size_MHz": 8.06, "highest_NQR_line_MHz": 1.73}, "Mg1": {"Vzz_1e21_V_per_m2": 0.44, "asymmetry": 0.0, "isotope": "25Mg", "quadrupole_coupling_size_MHz": 2.13, "highest_NQR_line_MHz": 0.638}, "Mg2": {"Vzz_1e21_V_per_m2": 0.39, "asymmetry": 0.0, "isotope": "25Mg", "quadrupole_coupling_size_MHz": 1.88, "highest_NQR_line_MHz": 0.565}, "Pt1": {"Vzz_1e21_V_per_m2": -13.9, "asymmetry": 0.0, "Vzz_axis": "along c (towards a neighbouring Pt)"}, "Pt2": {"Vzz_1e21_V_per_m2": -14.1, "asymmetry": 0.0, "Vzz_axis": "along c (towards a neighbouring Pt)"}, "Pt3": {"Vzz_1e21_V_per_m2": -12.4, "asymmetry": 0.0, "Vzz_axis": "along c (towards a neighbouring Pt)"}}}, "ground_state": {"method": "r²SCAN", "program": "dft", "energy_above_hull_meV_per_atom": 15, "magnetic_order": "none"}, "notes_on_the_results": {"notes": ["By Löwdin's projections in the DFT code, Pt1's d orbitals hold 9.43 electrons, and dxy + dx²−y² − (dxz + dyz)/2 − dz² is +0.07, with z along the axis of Vzz; Pt2's d orbitals hold 9.19 electrons, and dxy + dx²−y² − (dxz + dyz)/2 − dz² is +0.05, with z along the axis of Vzz; Pt3's d orbitals hold 9.43 electrons, and dxy + dx²−y² − (dxz + dyz)/2 − dz² is +0.08, with z along the axis of Vzz. These counts move charge from anions to cations, so they compare only between sites with like neighbours, and to about 0.03 electron. A positive imbalance makes Vzz more positive, but uneven p orbitals, which aren't counted, often outweigh it.", "The gradient at Pt1, Pt2 and Pt3 is what is left of large parts that cancel.", "At Sc, Mg1 and Mg2, a coarser mesh of k-points may change the gradient by up to a quarter, or by 0.04 × 10²¹ V/m² where it is small.", "We haven't compared a gradient at Pt1, Pt2 and Pt3 with measurement, so the known error doesn't cover it."]}, "run_times": {"this_property": ["r²SCAN single point with electric field gradients (10 atoms, 2,592 k-points): 56 s on 4 vCPUs (Intel Xeon).", "r²SCAN single point with electric field gradients on a coarser k-mesh as a check (10 atoms, 1,176 k-points): 60 s on 4 vCPUs (Intel Xeon).", "r²SCAN single point (10 atoms, 576 k-points): 14 s on 4 vCPUs (AMD EPYC).", "Together these used 8.7 vCPU-minutes."]}}